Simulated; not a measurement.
{"series": "Core levels of the products of the adsorption of oxidants on Si₀.₅Ge₀.₅(100)-(2×1), with one H on each dimer atom", "what_changes": "the oxidant", "about": "These values are gathered from the members' own records, and the series may have further members that aren't given here. A pair of members is compared in the methods that have both. The methods disagree on it if two put it in opposite orders, each by more than any stated margin, and it's otherwise too close to tell if one is within that margin. Signs are counted likewise. A percentage is null where the mean size is within the margin. Agreement between methods doesn't show that they're right.", "quantities": [{"quantity": "O 1s binding energy from the clean face's vacuum level, in eV", "methods_and_checks": ["Plane-wave PAW DFT in VASP 6.6.1, as the difference of total energies with and without a core hole, corrected on a surface for the hole's periodic images. Each functional takes the same structure, which r²SCAN+rVV10 in our DFT code relaxed, mostly from a learned potential's proposal. Each element's binding energies are tied to one measured line, so the functionals' agreement on their size shows little, and it's their changes between members that test them. The runs have a frozen core, and on our test molecules r²SCAN's 2p shifts of Al, Si, P and S were on average 6 to 7% larger than all-electron PySCF's, by up to 0.6 eV, and some metals' were off by as large a share or more. A small shift whose initial- and final-state parts nearly cancel can be off by a larger one. A member with unlike atoms of an element gives the sort that its note names. Unless the quantity names an element, that atom can be of another element from one member to the next, as the one that binds comes first. Outside metals each face has its own zero, its vacuum level, so a change of binding energy between faces includes that of their potentials, and spectra wouldn't show it as it stands. Members can differ in their site and coverage, and their own records have the known errors."], "members": [{"member": "H2O2", "note": "1s of O in OH, bonded to H, and to Si of the surface", "r²SCAN": 536.68, "HSE06": 536.61, "PBEsol": 536.62}, {"member": "O2", "note": "1s of O in O2, bonded to O, and to Si of the surface; its own record has a doubt. Its energy was slow to settle, probably as electrons drifted into a level that the hole pulls down, so every functional's value may include some or all of that transfer.", "r²SCAN": 536.31, "HSE06": 536.48, "PBEsol": 536.31}, {"member": "O3", "note": "1s of O, bonded to 2 Si of the surface", "r²SCAN": 535.98, "HSE06": 535.87, "PBEsol": 536.02}, {"member": "N2O", "note": "1s of O, bonded to 2 Si of the surface", "r²SCAN": 535.86, "HSE06": 535.75, "PBEsol": 535.88}], "agreement": {"margin": 0.1, "all methods": {"on_each_member's_sign": {"agree": 4, "disagree": 0}, "on_each_pair's_order": {"agree": 6, "disagree": 0}}, "HSE06 against r²SCAN": {"on_each_member's_sign": {"agree": 4, "disagree": 0}, "on_each_pair's_order": {"agree": 6, "disagree": 0}, "mean_difference": -0.03, "mean_absolute_difference_as_percent_of_the_mean_size": 0.0, "mean_absolute_difference_in_changes_between_members_as_percent_of_their_mean_size": 31.5}, "PBEsol against r²SCAN": {"on_each_member's_sign": {"agree": 4, "disagree": 0}, "on_each_pair's_order": {"agree": 6, "disagree": 0}, "mean_difference": 0.0, "mean_absolute_difference_as_percent_of_the_mean_size": 0.0, "mean_absolute_difference_in_changes_between_members_as_percent_of_their_mean_size": 11.5}}}, {"quantity": "shift of the named atom's line from the free molecule's, in eV", "methods_and_checks": ["Plane-wave PAW DFT in VASP 6.6.1, as the difference of total energies with and without a core hole, corrected on a surface for the hole's periodic images. Each functional takes the same structure, which r²SCAN+rVV10 in our DFT code relaxed, mostly from a learned potential's proposal. Each element's binding energies are tied to one measured line, so the functionals' agreement on their size shows little, and it's their changes between members that test them. The runs have a frozen core, and on our test molecules r²SCAN's 2p shifts of Al, Si, P and S were on average 6 to 7% larger than all-electron PySCF's, by up to 0.6 eV, and some metals' were off by as large a share or more. A small shift whose initial- and final-state parts nearly cancel can be off by a larger one. A member with unlike atoms of an element gives the sort that its note names. Unless the quantity names an element, that atom can be of another element from one member to the next, as the one that binds comes first. Outside metals each face has its own zero, its vacuum level, so a change of binding energy between faces includes that of their potentials, and spectra wouldn't show it as it stands. Members can differ in their site and coverage, and their own records have the known errors."], "members": [{"member": "H2O2", "note": "1s of O in OH, bonded to H, and to Si of the surface; counted from free H2O2's O bonded to H and O", "r²SCAN": -4.2, "HSE06": -4.28, "PBEsol": -4.35}, {"member": "O3", "note": "1s of O, bonded to 2 Si of the surface; counted from free O3's O bonded to O", "r²SCAN": -5.77, "HSE06": -5.88, "PBEsol": -5.75}, {"member": "N2O", "note": "1s of O, bonded to 2 Si of the surface; counted from free N2O's O bonded to N", "r²SCAN": -5.95, "HSE06": -5.94, "PBEsol": -5.94}], "agreement": {"margin": 0.1, "all methods": {"on_each_member's_sign": {"agree": 3, "disagree": 0}, "on_each_pair's_order": {"agree": 2, "disagree": 0, "too_close_to_tell": 1}}, "HSE06 against r²SCAN": {"on_each_member's_sign": {"agree": 3, "disagree": 0}, "on_each_pair's_order": {"agree": 2, "disagree": 0, "too_close_to_tell": 1}, "mean_difference": -0.06, "mean_absolute_difference_as_percent_of_the_mean_size": 1.3, "mean_absolute_difference_in_changes_between_members_as_percent_of_their_mean_size": 6.9}, "PBEsol against r²SCAN": {"on_each_member's_sign": {"agree": 3, "disagree": 0}, "on_each_pair's_order": {"agree": 3, "disagree": 0}, "mean_difference": -0.04, "mean_absolute_difference_as_percent_of_the_mean_size": 1.1, "mean_absolute_difference_in_changes_between_members_as_percent_of_their_mean_size": 9.7}}}, {"quantity": "shift from the substrate's own line, of a surface atom that the species has changed, in eV", "methods_and_checks": ["Plane-wave PAW DFT in VASP 6.6.1, as the difference of total energies with and without a core hole, corrected on a surface for the hole's periodic images. Each functional takes the same structure, which r²SCAN+rVV10 in our DFT code relaxed, mostly from a learned potential's proposal. Each element's binding energies are tied to one measured line, so the functionals' agreement on their size shows little, and it's their changes between members that test them. The runs have a frozen core, and on our test molecules r²SCAN's 2p shifts of Al, Si, P and S were on average 6 to 7% larger than all-electron PySCF's, by up to 0.6 eV, and some metals' were off by as large a share or more. A small shift whose initial- and final-state parts nearly cancel can be off by a larger one. A member with unlike atoms of an element gives the sort that its note names. Unless the quantity names an element, that atom can be of another element from one member to the next, as the one that binds comes first. Outside metals each face has its own zero, its vacuum level, so a change of binding energy between faces includes that of their potentials, and spectra wouldn't show it as it stands. Members can differ in their site and coverage, and their own records have the known errors."], "members": [{"member": "H2O2", "note": "2p3/2 of surface Si bonded to Si and Ge, and to 2 O of the species", "r²SCAN": 1.57, "HSE06": 1.56, "PBEsol": 1.39}, {"member": "O2", "note": "2p3/2 of surface Si bonded to H and 2 Ge, and to O of the species", "r²SCAN": 0.99, "HSE06": 0.99, "PBEsol": 0.84}, {"member": "O3", "note": "2p3/2 of surface Si bonded to H and Si, and to 2 O of the species", "r²SCAN": 1.81, "HSE06": 1.78, "PBEsol": 1.6}, {"member": "N2O", "note": "2p3/2 of surface Si bonded to H and 2 Ge, and to O of the species", "r²SCAN": 1.09, "HSE06": 1.06, "PBEsol": 0.95}], "agreement": {"margin": 0.1, "all methods": {"on_each_member's_sign": {"agree": 4, "disagree": 0}, "on_each_pair's_order": {"agree": 5, "disagree": 0, "too_close_to_tell": 1}}, "HSE06 against r²SCAN": {"on_each_member's_sign": {"agree": 4, "disagree": 0}, "on_each_pair's_order": {"agree": 5, "disagree": 0, "too_close_to_tell": 1}, "mean_difference": -0.0175, "mean_absolute_difference_as_percent_of_the_mean_size": 1.3, "mean_absolute_difference_in_changes_between_members_as_percent_of_their_mean_size": 3.7}, "PBEsol against r²SCAN": {"on_each_member's_sign": {"agree": 4, "disagree": 0}, "on_each_pair's_order": {"agree": 5, "disagree": 0, "too_close_to_tell": 1}, "mean_difference": -0.17, "mean_absolute_difference_as_percent_of_the_mean_size": 12.5, "mean_absolute_difference_in_changes_between_members_as_percent_of_their_mean_size": 8.2}}}]}